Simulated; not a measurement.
{"formula": "Rb(UO2)2(C2O4)2(OH)·2H2O", "space_group": "P2_1/m", "property": "effective masses", "method": {"name": "r²SCAN+U without spin–orbit coupling or phonons, as the bare bands' conductivity masses, averaged over each edge's carriers at 300 K", "program": "The DFT code and BoltzTraP2 26.3.1"}, "notes": ["A carrier's mass is the harmonic mean over directions.", "The distance to the next band is the least at one k-point, among the states within 0.1 eV of the edge.", "A density-of-states mass gives the effective density of states at 300 K, and can lie under the conductivity mass where a band isn't parabolic.", "Values are capped at 50 mₑ. A heavier mass is only rough, and the interpolation's noise can make it far too light.", "In reality an actinide's 5f bands are much changed by spin–orbit coupling and by correlation, which are left out, so the figures for any edge that is made of them are only a rough guide.", "Coordinates of k are in the reciprocal axes of the conventional cell.", "The remaining notes are on the crystal's structure and ground state.", "In our tests on UO₂, CeO₂ and CeF₃, the gap in r²SCAN+U was about 1 to 3 eV too narrow (against the measured gaps in Chen and Kaltsoyannis, J. Phys. Chem. C 126, 11426, 2022; Lukens et al., Chemical Science, 2023; and Itoh et al., Journal of Luminescence, 2009).", "With spin–orbit coupling a gap in r²SCAN+U is usually too narrow, so it needn't be nearer the real one than the gap without."], "caution": "Some of these results are doubtful; see the notes after them.", "structure": {"cell": {"a": 5.619, "b": 13.567, "c": 9.714, "beta": 95.76}, "sites": [["Rb", "2e", 0.0986, 0.25, 0.0899], ["U", "4f", 0.2854, 0.5892, 0.2622], ["H", "2e", 0.1172, 0.25, 0.4663], ["H", "2e", 0.363, 0.25, 0.3981], ["H", "2e", 0.4681, 0.25, 0.6231], ["H", "4f", 0.2938, 0.6942, 0.6439], ["C", "4f", 0.0187, 0.5478, 0.5416], ["C", "4f", 0.4549, 0.0514, 0.0173], ["O", "2e", 0.2885, 0.25, 0.4839], ["O", "2e", 0.6093, 0.25, 0.6939], ["O", "2e", 0.644, 0.25, 0.3008], ["O", "4f", 0.0163, 0.6285, 0.166], ["O", "4f", 0.0653, 0.052, 0.3444], ["O", "4f", 0.1325, 0.6153, 0.4878], ["O", "4f", 0.3248, 0.0565, 0.1145], ["O", "4f", 0.4424, 0.05, 0.6468], ["O", "4f", 0.4814, 0.6217, 0.0541]], "relaxed_in": "r²SCAN+U (U = 1 eV on uranium)", "starting_structure": "a calculated one from the Materials Project"}, "values": {"electron_mass_mₑ": "over 50", "electron_masses_by_direction_mₑ": {"along b": "over 50", "along [10−1]": "over 50", "at 29° from the normal to the bc plane": "over 50"}, "electron_density_of_states_mass_mₑ": 45, "effective_density_of_conduction_states_at_300_K_per_cm3": 7.6e+21, "conduction_bottom_at": "near k = (0.29, 0, −0.02)", "distance_to_the_next_conduction_band_eV": 0.0, "hole_mass_mₑ": 3.8, "hole_masses_by_direction_mₑ": {"along [10−1]": 1.3, "along b": "over 50", "at 28° from the normal to the bc plane": "over 50"}, "hole_density_of_states_mass_mₑ": 8.3, "effective_density_of_valence_states_at_300_K_per_cm3": 6e+20, "valence_top_at": "Γ", "distance_to_the_next_valence_band_eV": 0.0}, "ground_state": {"method": "r²SCAN+U", "program": "dft", "energy_above_hull_meV_per_atom": 67, "magnetic_order": "none"}, "notes_on_the_results": {"notes": ["The conduction band comes within 0.02 eV of its bottom at Γ too.", "Electrons, whose edge lies at a point near k = (0.29, 0, −0.02): 80 mₑ along b, 150 along [10−1] and 9200 at 29° from the normal to the bc plane, with a harmonic mean of 160. Their band comes within 0.02 eV of that edge at Γ, where the gap counts as direct. Their density-of-states mass, with all bands and valleys, is 45.0 mₑ. At the edge's own wavevector, the next band lies 0.02 eV higher. Among the states within 0.1 eV of the edge, that vertical distance falls to zero.", "Holes, whose edge lies at Γ: 1.33 mₑ along [10−1], 72 along b and 77 at 28° from the normal to the bc plane, with a harmonic mean of 3.85. Their density-of-states mass, with all bands and valleys, is 8.26 mₑ. At the edge's own wavevector, the next band lies 0.03 eV lower. Among the states within 0.1 eV of the edge, that vertical distance falls to zero.", "The remaining notes are on the crystal's structure and ground state.", "The crystal's relaxation moved far from the starting structure.", "The ground state's band edges weren't searched for again with spin–orbit coupling, so its gap with that may be too wide."], "on_the_method": {"known_error": "We have no test on bands as narrow as its electrons' and holes', whose masses depend strongly on the functional and the U, and whose real carriers often hop as small polarons."}}, "run_times": {"this_property": ["r²SCAN+U single point with band energies, 2 runs (54 atoms, 60 k-points): 45 s (bands at 36 k-points) and 45 s (bands at 1 k-point) on 16 vCPUs (AMD EPYC).", "r²SCAN+U single point with band energies, 4 runs (54 atoms, 60 k-points): from 2.4 min (bands at 320 k-points) to 2.6 min (bands at 257 k-points) on 32 vCPUs (AMD EPYC), summing to 10 min.", "BoltzTraP2, band interpolation and Boltzmann transport (54 atoms, 22 bands, 510 irreducible k-points): 6 s on 4 vCPUs (Intel Xeon).", "Together these used 5.8 vCPU-hours."]}}